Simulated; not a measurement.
{"series": "recombinative desorption, as the reaction changes (crystal: Si₀.₂₅Ge₀.₇₅; face: (001)-2×1; cover of the other sites: none; site: neighbouring atoms of two dimers in one row)", "what_changes": "the reaction", "about": "These values are gathered from the members' own records, and the series may have further members that aren't given here. A pair of members is compared in the methods that have both. The methods disagree on it if two put it in opposite orders, each by more than any stated margin, and it's otherwise too close to tell if one is within that margin. Signs are counted likewise. A percentage is null where the mean size is within the margin. Agreement between methods doesn't show that they're right.", "quantities": [{"quantity": "the barrier from the lowest earlier minimum on the surface to the saddle, in eV", "methods_and_checks": ["Plane-wave PAW DFT on slabs in the DFT code, with no zero-point terms. A learned potential proposed the structures, r²SCAN+rVV10 converged them, and any other method is a single point on those. This sort of step missed our check against measurements. Against 6 measured barriers to the desorption of H₂ from Si, Ge and diamond, and of HCl and HBr from Ge, with zero-point terms added and the lowest of our mechanisms for each, r²SCAN+rVV10 was off by 0.33 eV on average (15% of their mean size), and too high in 4. On the same structures the error was 0.34 eV (15%) in HSE06-D3(BJ), 0.43 eV (19%) in rev-vdW-DF2, 0.49 eV (21%) in RPBE. Of 8 differences over 0.3 eV between those cases, r²SCAN+rVV10 had the right sign in 8, and was off by 0.63 eV (39%) on average. Most of the references rest on desorption peaks with an assumed prefactor, and are uncertain by about 15%. The largest misses, on diamond, are each for one mechanism. RPBE has no dispersion term, so can put a state that dispersion binds, as it does a large adsorbed molecule, far too high. The methods' agreement is therefore also counted without it."], "members": [{"member": "Cl* + H* → HCl(g), at neighbouring atoms of two dimers in one row (Si–Cl and Si–H)", "note": "Its own record lists a doubt. Its saddle is very loose, or another motion's.", "r²SCAN+rVV10": 2.39, "HSE06-D3(BJ)": 2.27, "rev-vdW-DF2": 2.16, "RPBE": 2.13}, {"member": "H* + H* → H₂(g), at neighbouring atoms of two dimers in one row (Si–H and Si–H)", "r²SCAN+rVV10": 2.08, "HSE06-D3(BJ)": 2.02, "rev-vdW-DF2": 1.84, "RPBE": 1.87}], "agreement": {"margin": 0.03, "all methods but RPBE": {"on_each_member's_sign": {"agree": 2, "disagree": 0}, "on_each_pair's_order": {"agree": 1, "disagree": 0}}, "all methods": {"on_each_member's_sign": {"agree": 2, "disagree": 0}, "on_each_pair's_order": {"agree": 1, "disagree": 0}}, "HSE06-D3(BJ) against r²SCAN+rVV10": {"on_each_member's_sign": {"agree": 2, "disagree": 0}, "on_each_pair's_order": {"agree": 1, "disagree": 0}, "mean_difference": -0.09, "mean_absolute_difference_as_percent_of_the_mean_size": 4.0, "mean_absolute_difference_in_changes_between_members_as_percent_of_their_mean_size": 19.4}, "rev-vdW-DF2 against r²SCAN+rVV10": {"on_each_member's_sign": {"agree": 2, "disagree": 0}, "on_each_pair's_order": {"agree": 1, "disagree": 0}, "mean_difference": -0.235, "mean_absolute_difference_as_percent_of_the_mean_size": 10.5, "mean_absolute_difference_in_changes_between_members_as_percent_of_their_mean_size": 3.2}, "RPBE against r²SCAN+rVV10": {"on_each_member's_sign": {"agree": 2, "disagree": 0}, "on_each_pair's_order": {"agree": 1, "disagree": 0}, "mean_difference": -0.235, "mean_absolute_difference_as_percent_of_the_mean_size": 10.5, "mean_absolute_difference_in_changes_between_members_as_percent_of_their_mean_size": 16.1}}}, {"quantity": "the largest rise on the whole way from the reactants to the products, any desorption included, in eV", "methods_and_checks": ["Plane-wave PAW DFT on slabs in the DFT code, with no zero-point terms. A learned potential proposed the structures, r²SCAN+rVV10 converged them, and any other method is a single point on those. This sort of step missed our check against measurements. Against 6 measured barriers to the desorption of H₂ from Si, Ge and diamond, and of HCl and HBr from Ge, with zero-point terms added and the lowest of our mechanisms for each, r²SCAN+rVV10 was off by 0.33 eV on average (15% of their mean size), and too high in 4. On the same structures the error was 0.34 eV (15%) in HSE06-D3(BJ), 0.43 eV (19%) in rev-vdW-DF2, 0.49 eV (21%) in RPBE. Of 8 differences over 0.3 eV between those cases, r²SCAN+rVV10 had the right sign in 8, and was off by 0.63 eV (39%) on average. Most of the references rest on desorption peaks with an assumed prefactor, and are uncertain by about 15%. The largest misses, on diamond, are each for one mechanism. RPBE has no dispersion term, so can put a state that dispersion binds, as it does a large adsorbed molecule, far too high. The methods' agreement is therefore also counted without it."], "members": [{"member": "Cl* + H* → HCl(g), at neighbouring atoms of two dimers in one row (Si–Cl and Si–H)", "note": "Its own record lists a doubt.", "r²SCAN+rVV10": 2.7, "HSE06-D3(BJ)": 2.59, "rev-vdW-DF2": 2.41, "RPBE": 2.13}, {"member": "H* + H* → H₂(g), at neighbouring atoms of two dimers in one row (Si–H and Si–H)", "r²SCAN+rVV10": 2.08, "HSE06-D3(BJ)": 2.02, "rev-vdW-DF2": 1.84, "RPBE": 1.87}], "agreement": {"margin": 0.03, "all methods but RPBE": {"on_each_member's_sign": {"agree": 2, "disagree": 0}, "on_each_pair's_order": {"agree": 1, "disagree": 0}}, "all methods": {"on_each_member's_sign": {"agree": 2, "disagree": 0}, "on_each_pair's_order": {"agree": 1, "disagree": 0}}, "HSE06-D3(BJ) against r²SCAN+rVV10": {"on_each_member's_sign": {"agree": 2, "disagree": 0}, "on_each_pair's_order": {"agree": 1, "disagree": 0}, "mean_difference": -0.085, "mean_absolute_difference_as_percent_of_the_mean_size": 3.6, "mean_absolute_difference_in_changes_between_members_as_percent_of_their_mean_size": 8.1}, "rev-vdW-DF2 against r²SCAN+rVV10": {"on_each_member's_sign": {"agree": 2, "disagree": 0}, "on_each_pair's_order": {"agree": 1, "disagree": 0}, "mean_difference": -0.265, "mean_absolute_difference_as_percent_of_the_mean_size": 11.1, "mean_absolute_difference_in_changes_between_members_as_percent_of_their_mean_size": 8.1}, "RPBE against r²SCAN+rVV10": {"on_each_member's_sign": {"agree": 2, "disagree": 0}, "on_each_pair's_order": {"agree": 1, "disagree": 0}, "mean_difference": -0.39, "mean_absolute_difference_as_percent_of_the_mean_size": 16.3, "mean_absolute_difference_in_changes_between_members_as_percent_of_their_mean_size": 58.1}}}, {"quantity": "the reaction energy, in eV", "methods_and_checks": ["Plane-wave PAW DFT on slabs in the DFT code, with no zero-point terms. A learned potential proposed the structures, r²SCAN+rVV10 converged them, and any other method is a single point on those. This sort of step missed our check against measurements. Against 6 measured barriers to the desorption of H₂ from Si, Ge and diamond, and of HCl and HBr from Ge, with zero-point terms added and the lowest of our mechanisms for each, r²SCAN+rVV10 was off by 0.33 eV on average (15% of their mean size), and too high in 4. On the same structures the error was 0.34 eV (15%) in HSE06-D3(BJ), 0.43 eV (19%) in rev-vdW-DF2, 0.49 eV (21%) in RPBE. Of 8 differences over 0.3 eV between those cases, r²SCAN+rVV10 had the right sign in 8, and was off by 0.63 eV (39%) on average. Most of the references rest on desorption peaks with an assumed prefactor, and are uncertain by about 15%. The largest misses, on diamond, are each for one mechanism. RPBE has no dispersion term, so can put a state that dispersion binds, as it does a large adsorbed molecule, far too high. The methods' agreement is therefore also counted without it."], "members": [{"member": "Cl* + H* → HCl(g), at neighbouring atoms of two dimers in one row (Si–Cl and Si–H)", "note": "Its own record lists a doubt.", "r²SCAN+rVV10": 2.7, "HSE06-D3(BJ)": 2.59, "rev-vdW-DF2": 2.41, "RPBE": 2.08}, {"member": "H* + H* → H₂(g), at neighbouring atoms of two dimers in one row (Si–H and Si–H)", "r²SCAN+rVV10": 1.81, "HSE06-D3(BJ)": 1.72, "rev-vdW-DF2": 1.51, "RPBE": 1.36}], "agreement": {"margin": 0.03, "all methods but RPBE": {"on_each_member's_sign": {"agree": 2, "disagree": 0}, "on_each_pair's_order": {"agree": 1, "disagree": 0}}, "all methods": {"on_each_member's_sign": {"agree": 2, "disagree": 0}, "on_each_pair's_order": {"agree": 1, "disagree": 0}}, "HSE06-D3(BJ) against r²SCAN+rVV10": {"on_each_member's_sign": {"agree": 2, "disagree": 0}, "on_each_pair's_order": {"agree": 1, "disagree": 0}, "mean_difference": -0.1, "mean_absolute_difference_as_percent_of_the_mean_size": 4.4, "mean_absolute_difference_in_changes_between_members_as_percent_of_their_mean_size": 2.2}, "rev-vdW-DF2 against r²SCAN+rVV10": {"on_each_member's_sign": {"agree": 2, "disagree": 0}, "on_each_pair's_order": {"agree": 1, "disagree": 0}, "mean_difference": -0.295, "mean_absolute_difference_as_percent_of_the_mean_size": 13.1, "mean_absolute_difference_in_changes_between_members_as_percent_of_their_mean_size": 1.1}, "RPBE against r²SCAN+rVV10": {"on_each_member's_sign": {"agree": 2, "disagree": 0}, "on_each_pair's_order": {"agree": 1, "disagree": 0}, "mean_difference": -0.535, "mean_absolute_difference_as_percent_of_the_mean_size": 23.7, "mean_absolute_difference_in_changes_between_members_as_percent_of_their_mean_size": 19.1}}}]}